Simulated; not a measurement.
{"material": "amorphous As₂₇Te₇₃", "family": "selector and phase-change alloys", "design": {"base": "Te", "second": "As", "second_percent": 27, "third": null, "third_percent": 0, "fourth": null, "fourth_percent": 0}, "nominal_atomic_percent": {"As": 27.0, "Te": 73.0}, "method": "One cell of this glass, which learned potentials quenched from the melt and DFT then relaxed. One cell's values scatter about the glass's. The melts were cooled under a load, which was chosen to bring six trial glasses near their measured densities. So fast a quench leaves more disorder than a real glass has, and the composition may really crystallise or unmix. VASP then calculated the cells in r²SCAN+rVV10 at one k-point, without spin. A cell counts as relaxed if no force is over 0.15 eV/Å. A learned potential proposes how the ions follow a strain or a field, and directions in which it slides are pinned. That can leave one cell's modulus a fifth too high. The moduli are Voigt's averages, an upper bound. Neighbours are counted within 0.4 Å of the sum of their covalent radii but not across four-membered rings, and their means are over the atoms. The mean bond length averages each kind of bond's median. The formation energy is from the elements' crystals and molecules, whose runs had their own cutoff and k-meshes, with no correction. The electrons' responses are plain r²SCAN's. The spectrum is of independent electrons on a finer mesh, with the empty bands raised by HSE06's shift. Tauc's line is fitted where α is 100,000 to 400,000 per cm. The index is at 1550 nm, from that spectrum alone. The index leaves out the defects' absorption, below the Tauc gap or under 0.25 eV in r²SCAN. A nearly gapless cell's index can be a fifth from the others'.", "check_against_measurements": {"summary": "Against measurements on chalcogenide films and glasses, this method's mean error, and its root-mean-square error in a change, were: density 3% low and 4% (32 cases, and 1 with no value); Young's modulus 14% low and 20% (32 cases); index 7% high and 11% (18 cases); dielectric constant κ 4% high and 24% (8 cases, and 2 with no value); Tauc gap 22% low and 29% (27 cases). Over amorphous materials of all sorts, they were 1% high and 2% for 50 bond lengths, and 1% high and 13% for 53 coordination numbers. Between like materials the Tauc gap did no better than predicting no change. There were too few cases to judge dielectric constant κ. No formation energy or thermal conductivity was compared.", "properties": {"density": {"bar": "met", "least_change_taken_as_resolved": "10%"}, "Young's modulus": {"bar": "missed, with an error in a change of 20%, against a bar of 13% and 44% for predicting no change", "least_change_taken_as_resolved": "22%"}, "refractive index": {"bar": "missed, with an error in a change of 11%, against a bar of 3.5% and 22% for predicting no change", "least_change_taken_as_resolved": "13%"}, "mean bond length": {"bar": "missed, with an error in a change of 2.7% among films, against a bar of 2% and 22% for predicting no change", "least_change_taken_as_resolved": "4%"}, "mean coordination number": {"bar": "missed, with an error in a change of 13% (15% among films), against a bar of 10% and 69% for predicting no change", "least_change_taken_as_resolved": "17%"}}, "failed": {"Tauc gap, between like materials": "an error in a change of 29%, against a bar of 9% and 24% for predicting no change"}}, "atoms_in_the_cell": {"As": 28, "Te": 75}, "density_g_per_cm3": 5.52, "youngs_modulus_gpa": 18.986, "mean_coordination": 2.427, "mean_bond_length_angstrom": 2.73, "formation_energy_ev_per_atom": 0.127, "bulk_modulus_gpa": 15.6, "shear_modulus_gpa": 7.318, "failures": [], "structure_from_the_learned_potential": {"cubic_cell_side_angstrom": 14.981, "positions_angstrom": {"As": [[3.493, 12.705, 13.054], [10.988, 5.488, 11.938], [7.583, 8.627, 1.835], [2.181, 11.518, 9.644], [1.764, 10.138, 5.551], [11.399, 9.801, 0.528], [4.376, 13.122, 2.77], [0.654, 7.403, 14.022], [7.163, 2.888, 11.482], [0.451, 13.149, 10.388], [5.114, 1.5, 11.703], [4.077, 5.656, 13.406], [8.158, 5.283, 6.523], [14.669, 10.7, 4.316], [2.305, 12.451, 6.243], [0.969, 13.66, 4.542], [8.776, 9.234, 7.723], [7.708, 0.617, 5.928], [12.017, 11.997, 11.85], [9.638, 3.628, 5.417], [4.959, 5.846, 7.481], [3.434, 6.615, 5.738], [12.042, 6.312, 13.98], [14.945, 13.076, 6.745], [0.047, 6.48, 6.763], [3.308, 3.123, 12.433], [14.33, 5.352, 13.579], [7.411, 0.024, 9.075]], "Te": [[11.779, 14.052, 8.609], [11.283, 3.876, 0.722], [12.916, 9.649, 5.944], [1.079, 4.079, 7.073], [13.79, 6.084, 10.098], [2.91, 4.786, 9.049], [7.441, 9.237, 14.24], [5.315, 8.289, 4.758], [3.785, 4.639, 4.112], [4.74, 7.967, 9.029], [12.525, 0.937, 5.604], [4.958, 0.596, 1.975], [4.909, 8.341, 13.152], [2.27, 1.491, 14.225], [0.957, 9.407, 8.63], [14.134, 8.896, 10.757], [2.544, 14.539, 11.436], [0.329, 0.002, 8.443], [1.347, 2.869, 10.756], [13.755, 10.956, 0.743], [8.482, 0.7, 3.38], [12.527, 6.153, 7.592], [8.134, 12.254, 2.506], [8.869, 0.106, 14.805], [14.274, 13.732, 14.11], [5.815, 13.798, 5.917], [6.039, 0.048, 14.486], [5.376, 3.813, 0.311], [5.69, 2.58, 5.398], [14.831, 8.886, 2.417], [8.641, 5.995, 13.131], [3.363, 10.109, 3.451], [11.584, 8.732, 13.065], [5.893, 12.118, 11.967], [12.657, 13.932, 3.609], [11.851, 7.755, 2.157], [12.784, 2.858, 9.965], [7.851, 7.821, 9.71], [12.853, 11.549, 9.369], [9.173, 7.559, 5.654], [9.253, 6.637, 1.918], [14.102, 4.376, 1.068], [4.963, 10.059, 7.27], [9.406, 12.139, 11.554], [3.317, 9.383, 0.217], [1.97, 1.073, 4.474], [14.882, 6.255, 4.184], [7.994, 3.453, 14.064], [8.521, 0.529, 11.37], [10.975, 10.328, 4.088], [2.102, 12.346, 1.702], [3.542, 1.236, 6.826], [9.175, 4.929, 8.934], [5.794, 11.594, 1.112], [7.329, 11.546, 5.14], [5.794, 6.679, 2.369], [5.543, 2.098, 9.158], [5.488, 5.384, 11.156], [13.761, 3.179, 4.522], [11.678, 5.134, 4.612], [10.319, 12.992, 4.862], [14.252, 1.215, 0.412], [9.659, 12.471, 14.571], [2.446, 3.521, 1.192], [10.613, 2.516, 8.277], [2.457, 6.707, 0.875], [2.144, 6.961, 11.903], [12.657, 14.533, 11.981], [11.676, 1.138, 1.58], [11.655, 3.019, 12.583], [9.338, 12.755, 8.623], [1.935, 10.787, 12.169], [7.997, 3.465, 3.318], [5.769, 12.864, 9.334], [10.618, 8.718, 9.483]]}}, "structure_relaxed_by_dft": {"cubic_cell_side_angstrom": 15.198, "positions_angstrom": {"As": [[3.479, 13.228, 13.035], [11.146, 5.491, 12.22], [7.398, 8.708, 1.863], [2.377, 11.743, 9.422], [1.659, 10.188, 5.538], [11.257, 9.849, 0.517], [3.931, 13.414, 2.927], [0.61, 7.6, 14.196], [7.825, 2.467, 11.563], [0.723, 13.352, 10.32], [5.643, 1.306, 11.584], [4.344, 6.272, 13.631], [8.152, 5.377, 6.803], [14.793, 10.879, 4.286], [2.248, 12.503, 6.276], [0.99, 13.844, 4.593], [8.773, 9.288, 7.977], [7.584, 0.422, 5.867], [12.619, 12.195, 12.117], [9.599, 3.729, 5.594], [4.485, 5.512, 7.595], [3.244, 6.615, 5.713], [12.167, 6.322, 14.308], [15.084, 13.116, 6.697], [15.158, 6.509, 6.877], [4.105, 3.171, 12.26], [14.525, 5.481, 13.878], [7.814, 14.394, 9.301]], "Te": [[12.189, 14.214, 8.669], [11.523, 3.877, 1.223], [13.026, 9.826, 5.911], [0.41, 3.912, 7.098], [13.976, 6.56, 10.408], [2.234, 5.127, 9.066], [7.68, 9.082, 14.446], [5.279, 8.197, 4.893], [3.621, 4.525, 4.26], [4.86, 7.675, 9.142], [12.473, 1.184, 5.744], [3.706, 0.792, 2.39], [5.255, 8.728, 13.165], [1.629, 2.666, 13.933], [1.063, 9.515, 8.745], [14.666, 9.221, 11.044], [3.065, 14.638, 10.858], [0.17, 15.111, 8.343], [2.289, 2.626, 10.311], [13.5, 11.229, 0.719], [8.264, 0.654, 3.315], [12.699, 6.624, 7.93], [8.116, 12.678, 2.819], [9.868, 0.3, 14.547], [15.055, 14.148, 14.237], [5.594, 13.899, 6.087], [5.62, 0.624, 0.234], [5.468, 3.501, 0.216], [5.827, 2.522, 5.474], [14.793, 9.241, 2.196], [8.781, 5.696, 13.411], [3.323, 10.04, 3.484], [11.719, 8.7, 13.372], [6.097, 12.661, 12.801], [12.688, 14.204, 3.909], [11.815, 7.94, 2.317], [13.187, 3.117, 10.055], [7.98, 7.743, 9.924], [13.228, 11.743, 9.576], [9.142, 7.693, 5.847], [9.183, 6.809, 2.156], [14.275, 4.539, 1.154], [4.955, 9.806, 7.347], [9.987, 12.05, 12.0], [3.4, 10.053, 0.009], [1.873, 1.07, 4.936], [14.852, 6.498, 4.31], [8.342, 3.069, 14.194], [9.125, 0.13, 11.418], [11.025, 10.514, 4.157], [1.92, 12.018, 1.681], [3.907, 1.179, 7.159], [9.44, 4.96, 9.046], [5.714, 12.761, 1.11], [7.151, 11.595, 5.175], [5.66, 6.725, 2.216], [6.055, 2.108, 9.114], [5.459, 5.187, 11.311], [13.705, 3.593, 4.651], [11.564, 5.442, 5.003], [10.346, 13.199, 4.981], [14.779, 1.433, 0.261], [10.137, 12.673, 14.769], [2.657, 3.969, 1.011], [11.061, 2.627, 8.347], [2.63, 7.197, 0.749], [2.238, 6.979, 12.209], [13.264, 14.732, 12.158], [11.545, 1.114, 1.521], [11.853, 2.97, 12.485], [9.792, 12.685, 8.778], [2.41, 11.037, 12.022], [8.053, 3.512, 3.445], [6.426, 12.22, 10.146], [10.627, 8.845, 9.807]]}}, "run_times": ["melt and quench on a learned NEP in LAMMPS, and an anneal on PET-MAD-S 1.6, 6 runs (97 to 103 atoms): 873 to 1,333 s each on 4 vCPUs (AMD EPYC).", "r²SCAN+rVV10 relaxation in VASP, 6 runs (97 to 103 atoms): 1,470 to 2,940 s each on 16 vCPUs (AMD EPYC, Intel Xeon).", "r²SCAN response to a field in VASP, with no result, 3 runs: 91 to 8,336 s each on 16 vCPUs (AMD EPYC, Intel Xeon).", "r²SCAN+rVV10 elastic constants in VASP, 6 runs (97 to 103 atoms): 1,064 to 1,875 s each on 16 vCPUs (AMD EPYC, Intel Xeon).", "HSE06 levels in VASP, 4 runs (97 to 103 atoms): 180 to 305 s each on 16 vCPUs (AMD EPYC, Intel Xeon).", "r²SCAN optical spectrum in VASP, 4 runs (97 to 103 atoms): 568 to 872 s each on 16 vCPUs (AMD EPYC).", "r²SCAN response to a field in VASP (103 atoms): 4,642 s on 16 vCPUs (Intel Xeon).", "r²SCAN+rVV10 force constants in VASP (103 atoms): 610 s on 16 vCPUs (AMD EPYC)."]}